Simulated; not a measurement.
{"series": "Ga through openings in monolayer 1T-TiS₂", "what_changes": "the opening", "about": "These values are gathered from the members' own records, and the series may have further members that aren't given here. A pair of members is compared in the methods that have both. The methods disagree on it if two put it in opposite orders, each by more than any stated margin, and it's otherwise too close to tell if one is within that margin. Signs are counted likewise. A percentage is null where the mean size is within the margin. Agreement between methods doesn't show that they're right.", "quantities": [{"quantity": "the barrier for one neutral atom to pass through, from where it lands on the upper face (0 where it falls into the opening; a low one can hide a deep trap, as it leaves out the energy to get away), in eV", "methods_and_checks": ["Plane-wave PAW DFT in our DFT code, on a neutral, free-standing sheet. r²SCAN+rVV10 (in TaS₂ and NbS₂, rev-vdW-DF2) relaxed the minima and paths, which the learned potential PET-MAD-S 1.6 proposed, and the other functionals are single points at its structures. The barriers are unchecked, as we found no measured one for a metal's passage through a known opening. Against related measurements, mostly on supported sheets or bulk crystals, r²SCAN+rVV10 missed two of our marks. Taking a top under the free atom's energy plus 0.3 eV as passable, it gave 4 of 5 reported outcomes (3 of them inferred with DFT's help), but not the only one that was blocked, Au at bilayer silica. For K on graphene it gave a binding 46% (0.46 eV) stronger, and a height just over 7% lower, than those on graphite, against marks of 25% and 7%. It met our marks on 6 bond lengths in graphene's holes (1.2% off on average; 4 are EXAFS fits of N-doped carbon powders) and on adatoms' sites and magnetism (5 of 6 right, but not Co's site). The search can miss a lower path or minimum. A second one, with other random starts and twice the effort, moved 5 of 58 random cases' barriers by over 0.1 eV: one down by 0.4 eV (53%), and four up by 8 to 14%. Another learned potential led DFT to a barrier over 0.1 eV lower in 2 of 27 (by 4 to 5%), and to such a deeper minimum in 1 of 28 (by 7% of its binding). Cells about twice as large moved 10 barriers by 0.05 eV on average (1.5% of their mean, but 45% of the smallest), and their binding energies by up to 7%, though the cases that depend most on the k-mesh weren't among them. In 4 cases VASP, on the same structures, differed by up to 0.02 eV in the barrier (at most 8%) and up to 0.13 eV in the binding energy (29% of that one)."], "members": [{"member": "no defect", "r²SCAN+rVV10": 3.23, "HSE06+rVV10": 3.2, "rev-vdW-DF2": 3.25, "RPBE": 3.22}, {"member": "one S vacancy in the upper face", "r²SCAN+rVV10": 2.17, "HSE06+rVV10": 2.46, "rev-vdW-DF2": 2.35, "RPBE": 2.38}, {"member": "two S vacancies, one in each face and as close as they can be", "note": "In r²SCAN+rVV10 the cell's moment is 5 μB at the upper landing and 1 at the top, so the barrier assumes that the spin changes freely on the way. ", "r²SCAN+rVV10": 1.36, "HSE06+rVV10": 1.59, "rev-vdW-DF2": 1.41, "RPBE": 1.73}], "agreement": {"margin": 0.1, "all methods": {"on_each_member's_sign": {"agree": 3, "disagree": 0}, "on_each_pair's_order": {"agree": 3, "disagree": 0}}, "HSE06+rVV10 against r²SCAN+rVV10": {"on_each_member's_sign": {"agree": 3, "disagree": 0}, "on_each_pair's_order": {"agree": 3, "disagree": 0}, "mean_difference": 0.163, "mean_absolute_difference_as_percent_of_the_mean_size": 8.1, "mean_absolute_difference_in_changes_between_members_as_percent_of_their_mean_size": 17.1}, "rev-vdW-DF2 against r²SCAN+rVV10": {"on_each_member's_sign": {"agree": 3, "disagree": 0}, "on_each_pair's_order": {"agree": 3, "disagree": 0}, "mean_difference": 0.0833, "mean_absolute_difference_as_percent_of_the_mean_size": 3.7, "mean_absolute_difference_in_changes_between_members_as_percent_of_their_mean_size": 8.6}, "RPBE against r²SCAN+rVV10": {"on_each_member's_sign": {"agree": 3, "disagree": 0}, "on_each_pair's_order": {"agree": 3, "disagree": 0}, "mean_difference": 0.19, "mean_absolute_difference_as_percent_of_the_mean_size": 8.7, "mean_absolute_difference_in_changes_between_members_as_percent_of_their_mean_size": 20.3}}}, {"quantity": "the atom's binding energy in the deepest minimum that was found at the opening with the sheet's atoms in their places, from the free atom (positive where it binds), in eV", "methods_and_checks": ["Plane-wave PAW DFT in our DFT code, on a neutral, free-standing sheet. r²SCAN+rVV10 (in TaS₂ and NbS₂, rev-vdW-DF2) relaxed the minima and paths, which the learned potential PET-MAD-S 1.6 proposed, and the other functionals are single points at its structures. The barriers are unchecked, as we found no measured one for a metal's passage through a known opening. Against related measurements, mostly on supported sheets or bulk crystals, r²SCAN+rVV10 missed two of our marks. Taking a top under the free atom's energy plus 0.3 eV as passable, it gave 4 of 5 reported outcomes (3 of them inferred with DFT's help), but not the only one that was blocked, Au at bilayer silica. For K on graphene it gave a binding 46% (0.46 eV) stronger, and a height just over 7% lower, than those on graphite, against marks of 25% and 7%. It met our marks on 6 bond lengths in graphene's holes (1.2% off on average; 4 are EXAFS fits of N-doped carbon powders) and on adatoms' sites and magnetism (5 of 6 right, but not Co's site). The search can miss a lower path or minimum. A second one, with other random starts and twice the effort, moved 5 of 58 random cases' barriers by over 0.1 eV: one down by 0.4 eV (53%), and four up by 8 to 14%. Another learned potential led DFT to a barrier over 0.1 eV lower in 2 of 27 (by 4 to 5%), and to such a deeper minimum in 1 of 28 (by 7% of its binding). Cells about twice as large moved 10 barriers by 0.05 eV on average (1.5% of their mean, but 45% of the smallest), and their binding energies by up to 7%, though the cases that depend most on the k-mesh weren't among them. In 4 cases VASP, on the same structures, differed by up to 0.02 eV in the barrier (at most 8%) and up to 0.13 eV in the binding energy (29% of that one)."], "members": [{"member": "no defect", "r²SCAN+rVV10": 2.99, "HSE06+rVV10": 2.81, "rev-vdW-DF2": 2.95, "RPBE": 2.47}, {"member": "one S vacancy in the upper face", "r²SCAN+rVV10": 2.99, "HSE06+rVV10": 3.05, "rev-vdW-DF2": 2.87, "RPBE": 2.43}, {"member": "two S vacancies, one in each face and as close as they can be", "r²SCAN+rVV10": 2.82, "HSE06+rVV10": 3.02, "rev-vdW-DF2": 2.72, "RPBE": 2.25}], "agreement": {"margin": 0.1, "all methods": {"on_each_member's_sign": {"agree": 3, "disagree": 0}, "on_each_pair's_order": {"agree": 0, "disagree": 1, "too_close_to_tell": 2}}, "HSE06+rVV10 against r²SCAN+rVV10": {"on_each_member's_sign": {"agree": 3, "disagree": 0}, "on_each_pair's_order": {"agree": 0, "disagree": 1, "too_close_to_tell": 2}, "mean_difference": 0.0267, "mean_absolute_difference_as_percent_of_the_mean_size": 5.0, "mean_absolute_difference_in_changes_between_members_as_percent_of_their_mean_size": 223.5}, "rev-vdW-DF2 against r²SCAN+rVV10": {"on_each_member's_sign": {"agree": 3, "disagree": 0}, "on_each_pair's_order": {"agree": 2, "disagree": 0, "too_close_to_tell": 1}, "mean_difference": -0.0867, "mean_absolute_difference_as_percent_of_the_mean_size": 3.0, "mean_absolute_difference_in_changes_between_members_as_percent_of_their_mean_size": 47.1}, "RPBE against r²SCAN+rVV10": {"on_each_member's_sign": {"agree": 3, "disagree": 0}, "on_each_pair's_order": {"agree": 2, "disagree": 0, "too_close_to_tell": 1}, "mean_difference": -0.55, "mean_absolute_difference_as_percent_of_the_mean_size": 18.7, "mean_absolute_difference_in_changes_between_members_as_percent_of_their_mean_size": 29.4}}}]}